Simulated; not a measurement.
{"formula": "Ba2LaRh", "space_group": "P4/nmm", "property": "plasma frequency and Fermi velocity", "method": {"name": "r²SCAN", "program": "The DFT code and BoltzTraP2 26.3.1", "known_error": "In our tests on 28 metals, its plasma frequencies missed the measured ones by 13% in the median and were mostly too high, most of all in the magnets Fe and FeSn, at 1.7 and 2.6 times the measured."}, "notes": ["BoltzTraP2 interpolated the bands from 1056 irreducible k-points. The sums over the Fermi surface are at 300 K, without spin–orbit coupling. The plasma frequency is Drude's, unscreened. All electrons are taken to have one mean free path λ, which isn't calculated. Correlations that make electrons heavier are left out.", "These are the figures of the magnetic order that is given, and can change much with that order.", "The remaining notes are on the crystal's structure and ground state.", "r²SCAN can give a metal moments that are too large, or that the real one lacks, and can choose the wrong order."], "caution": "The crystal's structure or ground state is in some doubt; see the notes after the results.", "values": {"plasma_frequency_eV": 1.95, "rms_fermi_velocity_1e5_m_per_s": 3.27, "resistivity_times_mean_free_path_1e-16_ohm_m2": 45.2, "lowest_plasma_frequency_eV": 1.82, "highest_plasma_frequency_eV": 2.01, "resistivity_times_mean_free_path_along_best_axis_1e-16_ohm_m2": 42.8, "resistivity_times_mean_free_path_along_worst_axis_1e-16_ohm_m2": 50.8, "spin_polarisation_of_current_percent": -30}, "structure": {"origin_choice": 2, "cell": {"a": 4.191, "c": 19.819}, "sites": [["Ba", "2c", 0.25, 0.25, 0.0887], ["Ba", "2c", 0.25, 0.25, 0.7268], ["La", "2c", 0.25, 0.25, 0.4331], ["Rh", "2c", 0.25, 0.25, 0.5802]], "relaxed_in": "r²SCAN", "starting_structure": "a calculated one from the Alexandria database"}, "ground_state": {"method": "r²SCAN", "program": "dft", "energy_above_hull_meV_per_atom": 48, "magnetic_order": "ferromagnetic", "kind_of_order_is_decided_in_this_method": false}, "notes_on_the_results": {"notes": ["The plasma frequency is 2.01 eV in the ab plane and 1.82 along c, with a root mean square of 1.95.", "The resistivity times λ is 42.8 × 10⁻¹⁶ Ω m² in the ab plane and 50.8 along c, with a harmonic mean of 45.2.", "The mean plasma frequency is 1.15 eV for the majority spin and 1.57 eV for the minority spin, which add in squares. In these sums the two spins have 0.20 and 0.39 states per eV and atom, with root-mean-square velocities of 3.31 and 3.26 × 10⁵ m/s. With one relaxation time, the current's spin polarisation is 30%, in favour of the minority spin.", "The remaining notes are on the crystal's structure and ground state.", "The magnetic order is undecided, since a rougher run with opposed spins, which are slight within the atomic spheres, ended near or below parallel spins and wasn't followed up."]}, "run_times": {"this_property": ["r²SCAN single point with band energies, 10 runs (8 atoms, 288 k-points, spin-polarised): from 27 s (bands at 40 k-points) to 83 s (bands at 320 k-points) on 16 vCPUs (AMD EPYC), summing to 8.6 min.", "BoltzTraP2, band interpolation and Boltzmann transport, 5 runs (8 atoms): from 3 s (14 bands, 40 irreducible k-points) to 9 s (16 bands, 1,056 irreducible k-points) on 4 vCPUs (AMD EPYC), summing to 24 s.", "Together these used 2.3 vCPU-hours."]}}